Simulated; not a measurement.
{"material": "amorphous Si₆₃B₂₅Zn₁₂ oxide", "nominal_atomic_percent": {"B": 9.07, "O": 63.7, "Si": 22.87, "Zn": 4.36}, "how_its_cells_were_made": "The learned potential PET-MAD-S 1.6 cooled 6 melts of about 100 atoms (starting temperature 4300 to 4500 K) at 120 K/ps, with its pressure corrected to DFT's, to 45% of their starting temperature, and then to 300 K in a few ps. VASP, in r²SCAN+rVV10 without spin, then relaxed each glass's atoms and volume at 0 K. Springs kept the hot anions from pairing. So fast a quench leaves more disorder than a real glass has, and the composition may really crystallise or unmix.", "cell": "Number 5 of 6. One cell's values scatter about the glass's.", "atoms_in_the_cell": {"B": 10, "O": 65, "Si": 23, "Zn": 4}, "structure": {"method": "A learned potential's quench, last relaxed in r²SCAN+rVV10 by our DFT code.", "cubic_cell_side_angstrom": 11.271, "positions_angstrom": {"B": [[1.54, 10.27, 7.27], [6.1, 6.79, 0.15], [9.61, 5.1, 9.44], [5.78, 0.39, 6.02], [9.9, 2.89, 7.8], [6.44, 4.71, 4.71], [6.71, 2.24, 4.61], [8.63, 10.39, 1.45], [1.24, 6.08, 1.83], [0.53, 4.19, 8.48]], "O": [[11.04, 5.05, 9.3], [4.15, 3.89, 7.54], [3.46, 6.26, 6.5], [1.85, 1.72, 1.64], [9.26, 0.52, 10.31], [6.54, 1.75, 3.34], [3.72, 9.61, 4.37], [0.4, 10.91, 0.99], [5.32, 8.71, 8.81], [1.86, 4.29, 8.66], [8.36, 7.14, 3.3], [5.22, 8.63, 2.46], [5.9, 8.32, 5.01], [8.87, 5.35, 8.32], [1.37, 2.93, 3.98], [8.73, 9.64, 0.32], [11.2, 3.38, 7.58], [8.68, 6.3, 5.83], [9.14, 2.77, 0.44], [10.17, 7.5, 7.59], [7.24, 3.54, 4.72], [5.54, 9.58, 0.03], [10.54, 4.57, 4.32], [2.72, 0.71, 3.93], [9.17, 5.16, 10.7], [6.52, 10.55, 6.39], [0.19, 1.85, 10.8], [6.43, 5.47, 3.6], [5.37, 6.08, 8.24], [6.85, 10.48, 3.88], [5.71, 5.02, 5.8], [9.07, 2.64, 6.8], [9.56, 10.26, 2.45], [6.77, 7.07, 10.26], [0.09, 0.77, 3.32], [0.68, 9.57, 3.35], [7.5, 7.56, 7.82], [4.42, 0.34, 5.91], [5.05, 11.2, 2.05], [4.64, 11.21, 9.36], [8.45, 4.84, 1.93], [2.31, 10.49, 8.38], [8.42, 8.88, 5.33], [6.81, 4.03, 0.02], [9.64, 9.5, 9.12], [7.63, 0.04, 1.57], [3.16, 9.32, 1.07], [1.94, 10.68, 6.03], [2.42, 0.46, 10.68], [6.81, 6.78, 1.3], [2.89, 1.78, 8.43], [10.56, 7.65, 4.51], [3.86, 6.97, 3.99], [1.73, 7.84, 5.14], [1.87, 5.28, 4.67], [7.2, 10.42, 9.49], [0.9, 4.85, 2.26], [4.77, 6.42, 0.12], [1.15, 7.19, 2.63], [1.79, 6.26, 0.57], [0.61, 8.07, 9.53], [0.34, 9.65, 7.38], [3.77, 3.48, 10.21], [6.42, 1.56, 5.73], [9.56, 2.8, 9.15]], "Si": [[2.72, 6.56, 5.09], [0.77, 4.41, 3.84], [10.88, 8.69, 8.47], [6.96, 9.55, 5.2], [3.2, 3.34, 8.74], [8.8, 6.7, 7.41], [3.08, 0.37, 9.21], [1.53, 1.54, 3.22], [8.31, 4.18, 0.45], [4.67, 5.31, 7.0], [8.69, 10.31, 10.11], [9.0, 7.49, 4.72], [4.67, 8.37, 3.96], [4.66, 9.75, 1.39], [6.5, 0.25, 2.7], [3.19, 10.96, 5.07], [6.21, 7.36, 8.77], [7.51, 6.02, 2.51], [9.87, 1.97, 10.51], [5.66, 10.02, 9.74], [1.23, 0.91, 0.38], [0.7, 8.08, 3.91], [11.12, 10.66, 2.51]], "Zn": [[0.81, 6.42, 10.25], [3.26, 7.52, 0.64], [9.36, 3.69, 5.34], [5.08, 4.48, 10.92]]}}, "density": {"method": "The volume that VASP's r²SCAN+rVV10 gave after the learned potential's quench.", "known_error": "It was 4% from the measured density (root mean square) in 45 oxide glasses and dense films.", "g_per_cm3": 2.38}, "thermal_conductivity": {"method": "Calculated by the harmonic theory of Allen and Feldman, in r²SCAN+rVV10 without spin, by our plane-wave PAW DFT code. That relaxed the cell's atoms again at its volume, to 0.003 eV/Å, and found its force constants by perturbation theory, at 500 eV and Γ. They were interpolated to 4×4×4 wavevectors, with the long-ranged forces of the Born charges. A mode's diffusivity sums its couplings to the others by the heat flux, and we gave that sum's delta function a Gaussian's standard deviation of 1.5 meV, which is four spacings of the lower half of the modes. The modes have Bose–Einstein statistics, and the structure is frozen at every temperature. Anharmonicity, the long free paths of sound waves, any electrons' heat and a film's interfaces are left out.", "known_error": "It usually reads low, and it failed its check on films. For about 55 bulk oxide glasses at room temperature, it gave a median 0.8 of the measured value, and 0.65 to 1.1 for eight in ten. About a quarter of those were measured as diffusivities, which we multiplied by our own heat capacities. For 19 oxide and nitride films the median was 0.8 too, but that range was 0.5 to 1.6, and it predicted the changes between one laboratory's films no better than assuming none. In–Zn and In–Ga–Zn oxides read 0.45 to 0.75, and no oxide of Hf or Zr could be checked. Other temperatures are nearly unchecked, and the cold values can be much lower still, as Si₃N₄'s was at 100 K.", "at_300_k_w_per_m_k": 0.759, "along_x_y_and_z_at_300_k_w_per_m_k": [0.772, 0.753, 0.751], "by_temperature_w_per_m_k": {"100 K": 0.394, "150 K": 0.531, "200 K": 0.63, "250 K": 0.702, "300 K": 0.759, "400 K": 0.839, "500 K": 0.891, "600 K": 0.927}}, "dielectric_response": {"method": "Perturbation theory in r²SCAN+rVV10 by our DFT code, on a shifted 2×2×2 mesh, with the ions' part from the harmonic modes at Γ. One soft mode can dominate that part in a cell.", "known_error": "These weren't themselves checked against measurements. In 356 oxide cells both constants were a median 2% above those of a method in VASP, whose static constant erred by about 25% against measured oxides. That one was 1.6 to 1.8 times too high for five of nine films with much La or Zr, and only 0.4 to 0.6 of the four highest measured constants, those of Nb₂O₅, SrTa₂O₆, LaLuO₃ and a bismuth borate.", "electronic_dielectric_constant": 2.25, "static_dielectric_constant": 4.45, "mean_born_charges_e": {"B": 2.24, "O": -1.61, "Si": 3.26, "Zn": 1.86}}, "run_times": ["r²SCAN+rVV10 relaxation, perturbation theory with a field and Allen–Feldman sums in our DFT code (102 atoms): 454 s on 16 vCPUs (AMD EPYC)."]}